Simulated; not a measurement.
{"formula": "RbZnSb", "space_group": "P-6m2", "property": "effective masses", "method": {"name": "r²SCAN+rVV10 without spin–orbit coupling or phonons, as the bare bands' conductivity masses, averaged over each edge's carriers at 300 K", "program": "The DFT code and BoltzTraP2 26.3.1", "known_error": "In our tests against HSE06 with spin–orbit coupling, r²SCAN's mean masses were 8% off for the electrons of 12 semiconductors and 13% off for the holes of nine, which were mostly too light."}, "notes": ["A carrier's mass is the harmonic mean over directions.", "The distance to the next band is the least at one k-point, among the states within 0.1 eV of the edge.", "Spin–orbit coupling on its heavy atoms can change the masses markedly.", "Spin–orbit coupling splits a degenerate valence top, and can make the holes' density-of-states mass lighter.", "The remaining notes are on the crystal's structure and ground state.", "Without spin–orbit coupling, a narrow gap in r²SCAN+rVV10 of a compound of Sb, Te, Hg or Tl can be too wide as well as too narrow.", "With spin–orbit coupling a gap in r²SCAN+rVV10 is usually too narrow, so it needn't be nearer the real one than the gap without."], "caution": "The crystal's structure or ground state is in some doubt; see the notes after the results.", "structure": {"cell": {"a": 4.519, "c": 5.588}, "sites": [["Rb", "1a", 0, 0, 0], ["Zn", "1d", "1/3", "2/3", 0.5], ["Sb", "1f", "2/3", "1/3", 0.5]], "relaxed_in": "r²SCAN+rVV10", "starting_structure": "a calculated one from the Alexandria database"}, "values": {"electron_mass_mₑ": 0.094, "electron_masses_by_direction_mₑ": {"in the ab plane": 0.067, "along c": 0.51}, "electron_density_of_states_mass_mₑ": 0.12, "effective_density_of_conduction_states_at_300_K_per_cm3": 1.1e+18, "conduction_bottom_at": "Γ", "distance_to_the_next_conduction_band_eV": 0.87, "hole_mass_mₑ": 0.36, "hole_masses_by_direction_mₑ": {"in the ab plane": 0.25, "along c": 6.8}, "hole_density_of_states_mass_mₑ": 1.1, "effective_density_of_valence_states_at_300_K_per_cm3": 2.8e+19, "valence_top_at": "A", "distance_to_the_next_valence_band_eV": 0.0}, "ground_state": {"method": "r²SCAN+rVV10", "program": "dft", "energy_above_hull_meV_per_atom": 5, "magnetic_order": "none"}, "notes_on_the_results": {"notes": ["Two bands meet at the valence top, to within 5 meV.", "The remaining notes are on the crystal's structure and ground state.", "The crystal lies 5 meV per atom above another structure of this formula, one built by analogy with a form of KZnSb, in space group P6_3/mmc."]}, "run_times": {"this_property": ["r²SCAN+rVV10 single point with band energies, 6 runs (3 atoms, 294 k-points): from 8 s (bands at 60 k-points) to 18 s (bands at 320 k-points) on 4 vCPUs (Intel Xeon), summing to 66 s.", "BoltzTraP2, band interpolation and Boltzmann transport (3 atoms, 3 bands, 436 irreducible k-points): 37 s on 4 vCPUs (Intel Xeon).", "Together these used 6.9 vCPU-minutes."]}}